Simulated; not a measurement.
{"formula": "BiScWO6", "space_group": "P-31c", "property": "effective masses", "method": {"name": "r²SCAN without spin–orbit coupling or phonons, as the bare bands' conductivity masses, averaged over each edge's carriers at 300 K", "program": "The DFT code and BoltzTraP2 26.3.1", "known_error": "Without spin–orbit coupling, masses in compounds of Tl, Pb, Bi, Po or At can be far off, and in our tests on two lead chalcogenides were about four times the measured ones or more."}, "notes": ["A carrier's mass is the harmonic mean over directions.", "The distance to the next band is the least at one k-point, among the states within 0.1 eV of the edge.", "Spin–orbit coupling on its heavy atoms can change the masses markedly.", "The remaining notes are on the crystal's structure and ground state.", "The gap in r²SCAN is typically 20 to 30% too narrow, by our tests.", "With spin–orbit coupling a gap in r²SCAN is usually too narrow, so it needn't be nearer the real one than the gap without."], "structure": {"cell": {"a": 5.317, "c": 9.769}, "sites": [["Bi", "2b", 0, 0, 0], ["Sc", "2c", "1/3", "2/3", 0.25], ["W", "2d", "2/3", "1/3", 0.25], ["O", "12i", 0.0239, 0.377, 0.6402]], "relaxed_in": "r²SCAN", "starting_structure": "a calculated one from the Alexandria database"}, "values": {"electron_mass_mₑ": 0.75, "electron_masses_by_direction_mₑ": {"in the ab plane": 0.87, "along c": 0.58}, "electron_density_of_states_mass_mₑ": 1.7, "effective_density_of_conduction_states_at_300_K_per_cm3": 5.4e+19, "conduction_bottom_at": "M", "distance_to_the_next_conduction_band_eV": 0.53, "hole_mass_mₑ": 0.56, "hole_masses_by_direction_mₑ": {"in the ab plane": 0.54, "along c": 0.61}, "hole_density_of_states_mass_mₑ": 0.55, "effective_density_of_valence_states_at_300_K_per_cm3": 1e+19, "valence_top_at": "Γ", "distance_to_the_next_valence_band_eV": 1.18}, "ground_state": {"method": "r²SCAN", "program": "dft", "energy_above_hull_meV_per_atom": 41, "magnetic_order": "none"}, "run_times": {"this_property": ["r²SCAN single point with band energies (18 atoms, 48 k-points, bands at 40 k-points): 12 s on 4 vCPUs (AMD EPYC).", "r²SCAN single point with band energies, 4 runs (18 atoms, 48 k-points): from 13 s (bands at 171 k-points) to 23 s (bands at 320 k-points) on 16 vCPUs (AMD EPYC), summing to 65 s.", "BoltzTraP2, band interpolation and Boltzmann transport (18 atoms, 3 bands, 313 irreducible k-points): 5 s on 4 vCPUs (Intel Xeon).", "Together these used 18 vCPU-minutes."]}}